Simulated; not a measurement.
{"formula": "MgCo5MnO12", "space_group": "P1", "property": "magnetic ground state among collinear orders", "method": {"name": "r²SCAN+U+rVV10 (U = 2.3 eV on Co and 1.7 eV on Mn)", "program": "dft", "known_error": "On oxides and halides with a U in our tests, it told rightly whether a magnet has a net moment or is an antiferromagnet in 158 of 184, missed measured ordered moments by 0.3 μB on average, and gave an order to 10 of 11 that really have none. Its competing phases and elements may have used any of our builds. Put on one zero, their energies agreed within 0.13 meV per atom in nine of ten, but about one magnetic run in fifty ended in another state."}, "notes": ["The moments are spins alone, and a site's is that within a sphere whose radius is about 0.4 of its atom's shortest bond.", "A label such as Co1 counts that element's sites, in the structure's order.", "In our tests on oxides, the gap in r²SCAN with a U missed measured ones by 0.5 eV on average, and was about as often too wide as too narrow."], "caution": "Some of these results are doubtful; see the notes after them.", "values": {"magnetic_order": "antiferromagnetic", "kind_of_order_is_decided_in_this_method": false, "net_moment_μB_per_formula_unit": 0.0, "site_moments_μB": {"Co1": [0.97, -0.97], "Co2": [1.04, -1.04], "Co5": [0.97, -0.97], "Mn": [2.59, -2.59], "O2": [0.04, -0.04], "O5": [0.03, -0.03], "O10": [0.05, -0.05], "O11": [0.08, -0.08]}, "list_of_orders": [{"order": "the ground state's order (spins opposed in all of the Co5–Mn pairs at 2.79 Å, 2/3 of the Co1–Co2 pairs at 2.80 Å, none of the Co5–Mn pairs at 2.82 Å, none of the Co1–Mn pairs at 4.50 Å and none of the Co2–Co5 pairs at 5.10 Å)", "energy_meV_per_magnetic_atom": -13.6}, {"order": "spins opposed in all of the Co5–Mn pairs at 2.79 Å, 2/3 of the Co1–Co2 pairs at 2.80 Å, none of the Co5–Mn pairs at 2.82 Å, none of the Co1–Mn pairs at 4.50 Å and all of the Co2–Co5 pairs at 5.10 Å", "energy_meV_per_magnetic_atom": -13.6}, {"order": "spins opposed in all of the Co5–Mn pairs at 2.79 Å, all of the Co1–Co2 pairs at 2.80 Å, all of the Co5–Mn pairs at 2.82 Å, all of the Co1–Mn pairs at 4.50 Å and all of the Co2–Co5 pairs at 5.10 Å", "energy_meV_per_magnetic_atom": -13.5}, {"order": "parallel spins", "energy_meV_per_magnetic_atom": 0}]}, "structure": {"cell": {"a": 4.849, "b": 4.844, "c": 9.372, "alpha": 84.97, "beta": 79.88, "gamma": 59.94}, "sites": [["Mg", "1a", -0.0035, -0.0007, 0.008], ["Co", "1a", 0.0934, 0.9984, 0.7277], ["Co", "1a", 0.4202, 0.332, 0.746], ["Co", "1a", 0.5801, 0.9959, 0.2693], ["Co", "1a", 0.7536, 0.6653, 0.7476], ["Co", "1a", 0.9135, 0.3313, 0.2721], ["Mn", "1a", 0.2481, 0.66, 0.2742], ["O", "1a", 0.0546, 0.3141, 0.8503], ["O", "1a", 0.1252, 0.6538, 0.6416], ["O", "1a", 0.2079, 0.3285, 0.3724], ["O", "1a", 0.2707, -0.001, 0.1594], ["O", "1a", 0.3667, 0.6806, 0.8509], ["O", "1a", 0.464, 1.0022, 0.6424], ["O", "1a", 0.5521, 0.6585, 0.3719], ["O", "1a", 0.6292, 0.3232, 0.1599], ["O", "1a", 0.7335, 1.0009, 0.8504], ["O", "1a", 0.7788, 0.3391, 0.6431], ["O", "1a", 0.8787, 0.0003, 0.3726], ["O", "1a", 0.9547, 0.6695, 0.1598]], "relaxed_in": "r²SCAN+U+rVV10 (U = 2.3 eV on Co and 1.7 eV on Mn)", "starting_structure": "a calculated one from the Materials Project"}, "ground_state": {"method": "r²SCAN+U+rVV10", "program": "dft", "energy_above_hull_meV_per_atom": 133}, "notes_on_the_results": {"notes": ["By their coarse meshes of k-points, the list's energies can be several meV off.", "The magnetic order is undecided, since the lowest states are too close to rank with confidence. One of them has a net moment of 2.0 μB per formula unit, and the values are for another. Spins are opposed in all of the Co5–Mn pairs at 2.79 Å and in 2/3 of the Co1–Co2 pairs at 2.80 Å.", "This is the lowest state found from 55 collinear starts. The list's distances and energies, per magnetic atom, are from rougher runs with fewer k-points, on the structure relaxed from parallel spins. With the two compared states relaxed and with the full k-points, this state lies 14.4 meV per magnetic atom below parallel spins. The gap depends on the order: in r²SCAN+U+rVV10 and on the same k-points, another state, with a net moment of 2.0 μB per formula unit, has a gap that is 0.10 eV narrower. The list leaves out further states, from −13.5 up. The atoms that count as magnetic here are 3/5 of the Co and all of the Mn.", "The electrons with a U may settle in several states, and this is the lowest that a search found in this cell. A run that starts from free atoms' orbitals, with high parallel spins, ends instead in another insulating state. That lies 131 meV per atom above the lowest state that a search of the orbitals finds, with both on a starting guess that a learned potential had relaxed and DFT hadn't."]}}